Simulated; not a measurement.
{"formula": "CrNi15Sb4", "space_group": "P4/mmm", "property": "Bader charges", "method": {"name": "r²SCAN, with Bader's analysis of the density", "program": "our DFT code", "known_error": "In our tests on over 100 crystals, our DFT code's and VASP's mean charges of an element differed by 0.01 e in the median, and by about 0.3 e at most, in perchlorates, where our DFT code's match a calculation with all the electrons."}, "notes": ["Sites are numbered by element in the order of the structure's list, and are given only where an element's atoms differ by 0.05 e or more.", "A Bader charge is not an oxidation state: in a salt it's usually smaller, and in an alloy it also counts how the atoms share the space.", "Our own script averages the atoms' charges, and gives any maximum of the density on a bond between two like atoms of a non-metal or metalloid to those atoms.", "Electrons between the atoms, as in an electride, count as an atom's unless the density has a maximum there.", "The values leave out spin–orbit coupling.", "The remaining notes are on the crystal's structure and ground state.", "r²SCAN puts the magnetic metals Cr, Fe and Co too low in energy beside many of their compounds, so one that has been made can seem unstable, most of all where that element is among its competing phases.", "r²SCAN can give a metal moments that are too large, or that the real one lacks, and can choose the wrong order."], "caution": "The crystal's structure or ground state is in some doubt; see the notes after the results.", "structure": {"cell": {"a": 3.672, "c": 18.198}, "sites": [["Cr", "1a", 0, 0, 0], ["Ni", "1c", 0.5, 0.5, 0], ["Ni", "2e", 0, 0.5, 0.5], ["Ni", "2h", 0.5, 0.5, 0.197], ["Ni", "2h", 0.5, 0.5, 0.3988], ["Ni", "4i", 0, 0.5, 0.0929], ["Ni", "4i", 0, 0.5, 0.2966], ["Sb", "2g", 0, 0, 0.1926], ["Sb", "2g", 0, 0, 0.3977]], "relaxed_in": "r²SCAN", "starting_structure": "a calculated one from the Alexandria database"}, "values": {"mean_charges_e": {"Cr": 0.85, "Ni": -0.14, "Sb": 0.32}, "charges_of_unlike_sites_e": {"Ni1": -0.23, "Ni2": -0.1, "Ni3": -0.11, "Ni4": -0.11, "Ni5": -0.21, "Ni6": -0.1}, "mean_basin_volumes_Å3": {"Cr": 10.0, "Ni": 11.4, "Sb": 16.1}}, "ground_state": {"method": "r²SCAN", "program": "our DFT code", "energy_above_hull_meV_per_atom": 38, "magnetic_order": "ferromagnetic", "kind_of_order_is_decided_in_this_method": false}, "notes_on_the_results": {"notes": ["The remaining notes are on the crystal's structure and ground state.", "The magnetic order is undecided, since the lowest states are too close to rank with confidence."]}, "run_times": {"this_property": ["Our DFT code, r²SCAN single point with Bader charges (20 atoms, 900 k-points, spin-polarised): 3.0 min on 16 vCPUs (AMD EPYC)."]}}